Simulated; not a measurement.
{"formula": "Fe2Rh4ZnGa", "space_group": "P4/mmm", "property": "relaxed structure and formation energy", "method": {"name": "r²SCAN", "program": "dft", "known_error": "On magnetic metals in our tests, it missed measured formation enthalpies by 0.08 eV per atom and volumes by 2% on average. Its competing phases and elements may have used any of our builds. Put on one zero, their energies agreed within 0.13 meV per atom in nine of ten, but about one magnetic run in fifty ended in another state."}, "notes": ["A learned potential took the relaxation's first steps, and DFT finished it. No distortion of lower symmetry was looked for, except any that an order of spins or orbitals brings, so the crystal may be unstable against one.", "The hull is built from a list of measured and predicted phases of these elements, in the same method. Most of those were relaxed by a learned potential and then loosely by DFT, which in a few left the potential's cell as it was.", "In our tests the cohesive energies of 22 transition metals missed by 0.4 eV per atom on average, and a compound carries its elements' errors in proportion.", "The states at the Fermi level are averaged over about 0.1 eV.", "A label such as Fe1 counts that element's sites, in the structure's order.", "Our list of phases has no other structure of this formula, so none was compared.", "r²SCAN puts the magnetic metals Cr, Fe and Co too low in energy beside many of their compounds, so one that has been made can seem unstable, most of all where that element is among its competing phases. In our tests, the formation energies of CoSb, Co₂P, Zr₂Co, HfCo₂, FeGe, FeSi and Cr₃Si lay about 0.1 to 0.2 eV per atom above measured ones, but those of Pt's alloys with Cr or Fe (CrPt₃, FePt, FePt₃ and Fe₃Pt) lay about as far below.", "r²SCAN can give a metal moments that are too large, or that the real one lacks, and can choose the wrong order."], "values": {"formation_energy_eV_per_atom": -0.513, "energy_above_hull_meV_per_atom": 0, "cohesive_energy_eV_per_atom": 4.94, "band_gap_eV": 0.0, "states_at_fermi_level_per_eV_per_atom": 0.1, "unenhanced_sommerfeld_coefficient_mJ_per_K2_per_mol_of_atoms": 0.24, "density_g_per_cm3": 10.27, "volume_Å3_per_atom": 13.31, "magnetic_order": "ferromagnetic", "kind_of_order_is_decided_in_this_method": true, "net_moment_μB_per_formula_unit": 9.05, "dimensions_of_bonding": 3, "is_polar": false, "nearest_neighbours_Å": {"Fe–Rh": 2.58, "Rh–Ga": 2.58, "Rh–Zn": 2.59}, "neighbours": {"Fe1": "8 Rh at 2.58 Å, 4 Ga at 2.99 Å and 2 Zn at 2.99 Å", "Fe2": "8 Rh at 2.59 Å, 4 Zn at 2.99 Å and 2 Ga at 2.99 Å", "Rh": "4 Fe (2 at 2.58 and 2 at 2.59 Å), 2 Ga at 2.58 Å, 2 Zn at 2.59 Å and 6 Rh (1 at 2.97, 4 at 2.99 and 1 at 3.00 Å)", "Zn": "8 Rh at 2.59 Å and 6 Fe at 2.99 Å", "Ga": "8 Rh at 2.58 Å and 6 Fe at 2.99 Å"}, "lowest_mixture_of_other_formulas": [{"formula": "Fe3Rh4Zn", "space_group": "R-3m", "share_of_atoms": 0.5, "formation_energy_eV_per_atom": -0.339, "structure_is_by_analogy": true}, {"formula": "Rh2FeGa", "space_group": "Fm-3m", "share_of_atoms": 0.25, "formation_energy_eV_per_atom": -0.548, "structure_is_from": "the Materials Project"}, {"formula": "Rh2ZnGa", "space_group": "Fm-3m", "share_of_atoms": 0.25, "formation_energy_eV_per_atom": -0.676, "structure_is_from": "the Materials Project"}], "energy_above_that_mixture_meV_per_atom": -37}, "structure": {"cell": {"a": 4.222, "c": 5.973}, "sites": [["Fe", "1a", 0, 0, 0], ["Fe", "1d", 0.5, 0.5, 0.5], ["Rh", "4i", 0, 0.5, 0.2485], ["Zn", "1b", 0, 0, 0.5], ["Ga", "1c", 0.5, 0.5, 0]], "relaxed_in": "r²SCAN", "before_relaxation": {"source": "a calculated one from the Open Quantum Materials Database", "space_group": "P4/mmm", "cell": {"a": 4.261, "c": 6.024}, "sites": [["Fe", "1a", 0, 0, 0], ["Fe", "1d", 0.5, 0.5, 0.5], ["Rh", "4i", 0, 0.5, 0.2495], ["Zn", "1b", 0, 0, 0.5], ["Ga", "1c", 0.5, 0.5, 0]]}}, "notes_on_the_results": {"notes": ["The formation energy is relative to ferromagnetic bcc Fe, fcc Rh, hcp Zn and α-Ga.", "The relaxed crystal is itself among the listed phases, one from OQMD.", "Its electrons could fill whole bands, but these overlap the next by at least 1.96 eV."]}, "run_times": {"relaxation_and_ground_state": ["The learned potential PET-OMat, first guess at the structure, which DFT may not use (8 atoms): 9 s on 4 vCPUs (AMD EPYC).", "r²SCAN single point, 12 runs: from 8 s (8 atoms, 392 k-points, light settings) to 32 s (16 atoms, 200 k-points, spin-polarised, light settings) on 4 vCPUs (AMD EPYC), summing to 3.3 min.", "r²SCAN single point, 7 runs (spin-polarised): from 10 s (16 atoms, 200 k-points, light settings) to 42 s (32 atoms, 128 k-points, light settings) on 16 vCPUs (AMD EPYC), summing to 2.1 min.", "r²SCAN relaxation, 3 runs (spin-polarised): from 10 s (8 atoms, 392 k-points, 5 steps) to 44 s (16 atoms, 432 k-points, 4 steps) on 16 vCPUs (AMD EPYC), summing to 65 s.", "r²SCAN single point with band energies (8 atoms, 810 k-points, bands at 207 k-points, spin-polarised): 15 s on 16 vCPUs (AMD EPYC).", "r²SCAN single point with band energies (8 atoms, 810 k-points, bands at 13 k-points, spin-polarised): 22 s on 4 vCPUs (AMD EPYC).", "Together these used 71 vCPU-minutes."]}}